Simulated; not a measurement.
{"formula": "ThPaSbN2", "space_group": "I4mm", "property": "electric field gradients and quadrupole couplings", "method": {"name": "r²SCAN", "program": "dft", "known_error": "In our tests on 74 crystals, 83 quadrupole couplings of various elements lay typically 10% from the measured ones, and within 25% four times in five, though small ones can be far off."}, "notes": ["The gradients are for atoms at rest. Vzz is the tensor's principal value of largest size. A coupling is the size of eQVzz/h, for the isotope's tabulated quadrupole moment Q (Stone, IAEA, INDC(NDS)-0833, 2021).", "Spin–orbit coupling is left out, which can move the gradients at and beside Th, Pa and Sb. In our tests it moved some heavy elements' by next to nothing, and Bi's in Bi₂Se₃ by over half.", "We haven't compared a gradient at Th with measurement, so the known error doesn't cover it.", "The remaining notes are on the crystal's structure and ground state.", "Few compounds of Pa have been made, so a missing competing phase is likelier than usual.", "The ground state's two gaps alone don't show whether spin–orbit coupling has inverted the bands.", "With spin–orbit coupling a gap in r²SCAN is usually too narrow, unless the bands are inverted, so it needn't be nearer the real one than the gap without."], "caution": "The crystal's structure or ground state is in some doubt; see the notes after the results.", "values": {"sites": {"Th": {"Vzz_1e21_V_per_m2": 15.0, "asymmetry": 0.0, "isotope": "229Th", "quadrupole_coupling_size_MHz": 1131, "highest_NQR_line_MHz": 339}, "Pa": {"Vzz_1e21_V_per_m2": null}, "Sb": {"Vzz_1e21_V_per_m2": -3.01, "asymmetry": 0.0, "Vzz_axis": "along c", "isotope": "121Sb", "quadrupole_coupling_size_MHz": 39.5, "highest_NQR_line_MHz": 11.9}, "N": {"Vzz_1e21_V_per_m2": 0.73, "asymmetry": 0.36, "isotope": "14N", "quadrupole_coupling_size_MHz": 0.358, "highest_NQR_line_MHz": 0.301}}}, "structure": {"cell": {"a": 3.99, "c": 12.734}, "sites": [["Th", "2a", 0, 0, 0], ["Pa", "2a", 0, 0, 0.3161], ["Sb", "2a", 0, 0, 0.6606], ["N", "4b", 0, 0.5, 0.3984]], "relaxed_in": "r²SCAN", "starting_structure": "a calculated one from the Alexandria database"}, "ground_state": {"method": "r²SCAN", "program": "dft", "energy_above_hull_meV_per_atom": 0, "magnetic_order": "none"}, "notes_on_the_results": {"notes": ["In 10²¹ V/m², Vzz comes out as +42.7 (asymmetry 0.00) at Pa. That isn't given as a value, since the f shell may be partly filled, and this calculation can't be relied on for which of its orbitals are filled.", "By Löwdin's projections, Sb's p orbital along the axis of Vzz holds 1.26 electrons, and the two across it 1.25 each on average. These counts move charge from anions to cations, so they compare only between sites with like neighbours, and to about 0.03 electron. In our tests an imbalance of under 0.2 electron followed the gradient poorly.", "The remaining notes are on the crystal's structure and ground state.", "In r²SCAN, a gap as narrow as this crystal's is often half the real one, or less."]}, "run_times": {"this_property": ["r²SCAN single point with electric field gradients (5 atoms, 400 k-points): 20 s on 4 vCPUs (Intel Xeon).", "r²SCAN single point (5 atoms, 400 k-points): 18 s on 4 vCPUs (Intel Xeon).", "Together these used 2.5 vCPU-minutes."]}}